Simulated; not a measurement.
{"formula": "MgCd3Te4", "space_group": "I-42m", "property": "point defect", "of": {"defect": "Cd on Mg's site"}, "method": {"name": "r²SCAN+rVV10 supercell at one k-point, searched from several starting structures in PBEsol, corrected for its size, and set against HSE06's band edges", "program": "VASP 6.6.1, with our DFT code for the band edges and the permittivity, and pydefect 0.10.1 for the correction", "known_error": "This sort of defect wasn't checked systematically, but donors' levels deeper than 0.1 eV were 0.4 eV from measured ones on average, and anion vacancies' 0.6 eV; formation energies were 0.5 eV off for Schottky and Frenkel pairs, nearly all in halides, and a like calculation of neutral oxygen vacancies was 0.8 eV off."}, "notes": ["Charges from +2 to −2 were calculated, in a supercell of 48 atoms whose images lie 12.2 Å apart. There, at one mean-value k-point, away from Γ, VASP relaxed 15 defect structures with PBEsol, and then, with r²SCAN+rVV10, the best at each charge that the defect held. A relaxation stops, often at its first step in the second functional, once it is predicted to gain under 4 meV more in the first or 8 meV in the second, and that gain is counted. One that runs out of steps may have up to 50 meV left. The size correction (after Kumagai and Oba) uses a static permittivity of 9.5.", "An electron that might trap itself beside it wasn't sought. Only the nearest neighbours are listed, so longer bonds may be left out.", "The remaining notes are on the crystal's structure and ground state.", "The gap in r²SCAN+rVV10 is typically 20 to 30% too narrow, by our tests.", "With spin–orbit coupling a gap in r²SCAN+rVV10 is usually too narrow, so it needn't be nearer the real one than the gap without."], "structure": {"cell": {"a": 6.497, "c": 12.993}, "sites": [["Mg", "2a", 0, 0, 0], ["Cd", "2b", 0, 0, 0.5], ["Cd", "4d", 0, 0.5, 0.25], ["Te", "8i", 0.2472, 0.2472, 0.1237]], "relaxed_in": "r²SCAN+rVV10", "starting_structure": "a calculated one from the Alexandria database"}, "values": {"host_band_gap_eV": 2.01, "stable_charges": [0], "transition_levels": [], "formation_energy_with_fermi_level_at_valence_band_top_eV": {"+2": 0.8, "0": 0.0}, "formation_energy_with_fermi_level_in_mid_gap_eV": 0.0, "growth_for_these_energies": {"favours_the_defect": "most", "chemical_potentials_from_elements_at_0_K_eV": {"Cd": 0.0, "Mg": -1.02}, "in_equilibrium_with": ["solid CdTe from the Materials Project"]}}, "ground_state": {"method": "r²SCAN+rVV10", "program": "our DFT code", "energy_above_hull_meV_per_atom": 2, "magnetic_order": "none"}, "notes_on_the_results": {"notes": ["Aligned by the mean electrostatic potential, HSE06's valence-band top lies 0.24 eV below r²SCAN+rVV10's, and its conduction-band bottom 0.14 eV above r²SCAN+rVV10's, whose gap is 1.63 eV with the supercell's settings. These values leave out spin–orbit coupling, which narrows the ground state's gap by 0.26 eV. Unless it is said below, a deep level stays put while those edges move, so its depth changes by that edge's shift.", "The defect is neutral at every Fermi level, with no level in the gap. No positive state was found to be stable in the gap (though the crossing (+2/0) lies only 0.40 eV inside the valence band).", "At a charge of 0, it has 4 Te at 2.83 Å, where Mg had 4 Te at 2.78 Å.", "At a charge of +2 it or the atoms near it can rearrange, but the best such structure that was found misses being stable by 0.80 eV where it comes nearest: it has 4 Te at 2.72 to 2.95 Å, where Mg had 4 Te at 2.78 Å, and lies 0.7 Å off the site, and 2 Te atoms have moved 0.9 Å off their sites.", "These energies put the crystal 2 meV per atom above its competing phases of other formulas, which is within the functional's error, so it is taken as level with them, which narrows the chemical potentials' range or fixes them."]}, "run_times": {"this_property": ["Our DFT code, r²SCAN single point, 2 runs (8 atoms): 9 s (32 k-points) and 12 s (147 k-points) on 4 vCPUs (AMD EPYC).", "Our DFT code, r²SCAN single point with band energies, 3 runs (8 atoms): from 8 s (32 k-points, bands at 10 k-points) to 14 s (32 k-points, bands at 39 k-points) on 4 vCPUs (AMD EPYC), summing to 33 s.", "Our DFT code, HSE06 single point with band energies (8 atoms, 32 k-points, bands at 1 k-point): 45 s on 16 vCPUs (AMD EPYC).", "Our DFT code, r²SCAN DFPT Γ-point phonons, permittivity and Born charges with their ground state (8 atoms, 75 k-points, 7×7×7 k-mesh for the density and further k-points of its own for the field's response): 57 s on 16 vCPUs (AMD EPYC).", "pydefect, finite-size charge corrections, 14 runs: 2 s each on 4 vCPUs, summing to 28 s.", "Its runs, timed or not, include those on the perfect crystal, and any on an element, but not those behind its hull of competing phases."]}}